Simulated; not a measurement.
{"formula": "DyCuGe", "space_group": "P6_3mc", "property": "sound speeds, the Debye temperature, and rough estimates of the thermal conductivity", "method": {"name": "Christoffel's equation for sound, starting from the crystal as relaxed in BLYP", "program": "dft", "run_in": "BLYP", "by_quantity": ["Debye temperature, longitudinal speed of sound, transverse speed of sound: BLYP, from the elastic constants"], "in_general": "The elastic constants, from strained cells in the ground state's own method, give the speeds and the Debye temperature. Cahill's model gives the conductivity of a glass, and Slack's formula a rough one for the crystal, with no scattering calculated and the anharmonicity guessed from Poisson's ratio. In our test on 51 measured crystals, with r²SCAN's elastic constants, Slack's was typically off by a factor of 2.6, either way. The ground state's own program gives the stresses. Our own scripts fit the elastic constants to them, and apply the published formulas.", "caveats": ["Our PAW files hold the 4f electrons of Dy in the core, as those of a trivalent ion, so its 4f moments and levels are left out unless a method treats that shell by name."]}, "values": {"longitudinal_sound_speed_of_a_polycrystal_in_km/s": 4.05, "shear_sound_speed_of_a_polycrystal_in_km/s": 2.3, "Debye_mean_of_the_sound_speeds_in_km/s": 2.52, "highest_sound_speed_in_any_direction_in_km/s": 4.38, "lowest_sound_speed_in_any_direction_in_km/s": 1.79, "acoustic_impedance_of_a_polycrystal_in_MRayl": 33.3, "Debye_temperature_from_the_elastic_constants_in_K": 276, "least_lattice_thermal_conductivity_at_300_K_by_Cahill's_model_in_W/(m_K)": 0.61, "lattice_thermal_conductivity_at_300_K_by_Slack's_formula_in_W/(m_K)": null}, "structure": {"cell": {"a": 4.302, "c": 7.527}, "sites": [["Dy", "2a", 0, 0, 0], ["Cu", "2b", "1/3", "2/3", 0.2237], ["Ge", "2b", "1/3", "2/3", 0.7721]], "relaxed_in": "BLYP", "starting_structure": "a calculated one from the Materials Project"}, "notes_on_the_results": {"notes": ["Sound, from the elastic constants by the DFT code's BLYP: in a polycrystal 4.05 km/s lengthwise and 2.30 in shear, from a bulk modulus of 77.1 GPa, a shear modulus of 43.3 GPa and a density of 8.22 g/cm³. Its acoustic impedance is 33.3 MRayl.", "The three waves' speeds in km/s are 4.38, 2.54 and 2.50 along a; 3.11, 2.54 and 2.54 along c. Over all directions they range from 1.79 to 4.38.", "Debye temperature: 276 K, from a mean speed of 2.52 km/s, which is over the single crystal's directions and weights the slowest waves most.", "Cahill's model gives 0.61 W/(m K) at 300 K for the conductivity that its lattice would have as a glass, which is roughly the least that it could have.", "In BLYP it is a metal, whose electrons carry and scatter heat, so Slack's estimate is left out."]}, "run_times": {"this_calculation": ["BLYP relaxation in a fixed cell for the elastic constants, 4 runs (6 atoms, 2,304 k-points): from 36 s (4 steps) to 5.6 min (5 steps) on 16 vCPUs, summing to 8.6 min."]}}